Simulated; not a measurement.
{"material": "amorphous Si₀.₈P₀.₂O₂.₁ on monolayer MoSe₂", "family": "amorphous insulators on monolayer channels", "design": {"channel": "MoSe2", "host": "Si", "guest": "P", "share": 0.2, "nitrogen": 0}, "what": "one periodic stack of amorphous Si₀.₈P₀.₂O₂.₁ and monolayer MoSe₂, with two interfaces", "formula": "Mo12H8O88P8Se24Si32", "method": "A stack is periodic, with one perfect trigonal prismatic sheet of 12 formula units between the two faces of a film of the insulator. The film was melted and quenched alone by the learned potential PET-MAD, with every mass set to 25 u, and four hydrogens on each face, which extra anions balance (two H₂O in an oxide). Restraints kept it within 21 Å, the anions apart, and each hydrogen on an anion near its face. That potential, with D3's dispersion, laid the sheet on the film and set the stack's height. Then r²SCAN+rVV10 relaxed its atoms for up to about eight steps at Γ, and r²SCAN at one other k-point lined up the sheet and the film's middle by the potentials at their atoms. The insulator's edges are medians over 6 cells of the glass alone, which PET-MAD quenched and r²SCAN relaxed. They are from PBE0 with 1/ε∞ of exact exchange, in one snapshot of PET-MAD's zero-point and 300 K vibrations. The sheet is cut from the 2H crystal, as r²SCAN+rVV10 relaxes that. Its edges are the free sheet's in HSE06, each moved as spin–orbit coupling moves r²SCAN's. The code is our DFT code, but for the crystal, the spin–orbit shifts and the glass's ε∞, which are VASP's.", "check_against_measurements": {"summary": "This method failed its check, against 20 barriers for holes by photoemission on MoS₂ and WS₂ of one or more layers. A change of insulator was 1.31 eV off (root mean square), where 0.5 was allowed and predicting no change gives 1.28. The values were 1.0 eV off, and the worst, one each of TiO₂ and ZnO, 2.5 eV. Three changes of channel on silica were 0.95 eV off, against 0.57. Six conduction edges by internal photoemission were from 0.4 eV too low to 1.4 eV too high. These figures are from before hydrogen was tethered to the anions in the melt. The channel's gap, which the barrier for electrons subtracts, is unchecked, as are the density, the permittivity and the bonds.", "properties": {}}, "caveats": ["The barriers rest on the dipoles of the film's faces, which the potential and the assumed amount of hydrogen set, and the standard errors leave that out. The potential feels no long-range field, and nothing keeps a film unpolarised. So a stack's barriers are for the film's middle, between faces whose own can differ by 2 eV. An insulator that is grown on a sheet may meet it quite differently, and its screening of the sheet's gap isn't included.", "A stack has a gap if r²SCAN gives it over 0.3 eV at its one k-point. The others are averaged in, and the mean is unsound if they are the majority.", "By our own rule, a cell is partly crystallised if its cations' strongest Bragg peak is over half a perfect crystal's. Glassy ones have 0.15 to 0.4 of it, and some lie between.", "The hybrid's gaps of these glasses can miss those of real films by about 2 eV either way. Silica's is 9.9 eV against a measured 8.9 (Afanas'ev and Stesmans, 2000).", "The quick quench leaves defects in some films, such as molecules of water, or silicon with under four anions."], "this_stack": {"electron_barrier_ev": 1.888, "hole_barrier_ev": 5.542, "r2scan_gap_at_one_k_point_ev": 1.995}, "mean_of_all_stacks": {"electron_barrier_ev": 2.487, "hole_barrier_ev": 4.941, "percent_with_a_gap": 81.25}, "partly_crystallised": false, "strongest_bragg_peak_of_the_cations": 0.241, "closest_pair_across_without_hydrogen": {"atoms": "Se–O", "angstrom": 2.99}, "hydrogens_on_no_anion": 0, "oxygens_with_two_or_more_hydrogens": 0, "silicons_with_under_four_anions": 0, "quench_ps": 14.1, "structure_from_learned_potential": {"lattice_angstrom": [[11.46, 0.0, 0.0], [-5.73, 9.924, 0.0], [0.0, 0.0, 27.337]], "sites_fractional": [["Mo", 0.1616, 0.6776, 0.061], ["Se", 0.8258, 0.3414, 0.0021], ["Se", 0.8298, 0.3432, 0.123], ["Mo", 0.3264, 0.0087, 0.0637], ["Se", 0.9926, 0.6759, 0.0012], ["Se", 0.9951, 0.6761, 0.1223], ["Mo", 0.1602, 0.1759, 0.0624], ["Se", 0.8273, 0.8424, 0.0018], ["Se", 0.828, 0.8431, 0.1233], ["Mo", 0.3286, 0.51, 0.0615], ["Se", 0.9939, 0.1751, 0.0014], ["Se", 0.9938, 0.1768, 0.1221], ["Mo", 0.4945, 0.8431, 0.0625], ["Se", 0.1616, 0.5097, 0.0006], ["Se", 0.1623, 0.5123, 0.1204], ["Mo", 0.4926, 0.3416, 0.0638], ["Se", 0.1613, 0.009, 0.0023], ["Se", 0.1584, 0.0092, 0.1234], ["Mo", 0.6615, 0.6768, 0.0629], ["Se", 0.3284, 0.3414, 0.0019], ["Se", 0.3249, 0.3431, 0.1231], ["Mo", 0.8275, 0.0089, 0.0626], ["Se", 0.4964, 0.6776, 0.0017], ["Se", 0.4936, 0.6759, 0.1229], ["Mo", 0.6601, 0.1752, 0.0633], ["Se", 0.3296, 0.8459, 0.0019], ["Se", 0.3264, 0.8409, 0.1231], ["Mo", 0.8278, 0.5092, 0.0626], ["Se", 0.4917, 0.1744, 0.004], ["Se", 0.4935, 0.1755, 0.1244], ["Mo", 0.9935, 0.8422, 0.0624], ["Se", 0.6591, 0.5079, 0.0034], ["Se", 0.6616, 0.5097, 0.1236], ["Mo", 0.9949, 0.3429, 0.0616], ["Se", 0.661, 0.0101, 0.0023], ["Se", 0.6614, 0.0086, 0.1236], ["Si", 0.0625, 0.915, 0.8267], ["O", 0.791, 0.324, 0.4387], ["Si", 0.8896, 0.6537, 0.8577], ["O", 0.6677, 0.2214, 0.66], ["Si", 0.7649, 0.5681, 0.7507], ["O", 0.4637, 0.2444, 0.3214], ["Si", 0.6063, 0.1851, 0.8715], ["Si", 0.2386, 0.2434, 0.6315], ["O", 0.4293, 0.3398, 0.2363], ["O", 0.0905, 0.6072, 0.2359], ["O", 0.2254, 0.6454, 0.4747], ["O", 0.0481, 0.6119, 0.6771], ["Si", 0.1497, 0.0096, 0.6376], ["O", 0.0966, 0.6759, 0.5861], ["O", 0.3613, 0.2034, 0.4124], ["O", 0.5962, 0.8006, 0.6896], ["O", 0.1795, 0.5696, 0.3854], ["O", 0.0093, 0.6219, 0.8706], ["O", 0.496, 0.4536, 0.4051], ["Si", 0.1634, 0.4427, 0.3544], ["O", 0.5984, 0.5029, 0.5539], ["O", 0.914, 0.1501, 0.2948], ["O", 0.7526, 0.2046, 0.8558], ["O", 0.9617, 0.9601, 0.2873], ["O", 0.2996, 0.3452, 0.4673], ["O", 0.6194, 0.3018, 0.9067], ["O", 0.5411, 0.2015, 0.8183], ["O", 0.3626, 0.8923, 0.6555], ["O", 0.6699, 0.4187, 0.2686], ["Si", 0.6886, 0.1252, 0.6203], ["O", 0.1804, 0.1419, 0.3304], ["O", 0.5188, 0.3379, 0.4772], ["O", 0.3951, 0.4122, 0.7137], ["O", 0.1777, 0.9215, 0.5984], ["O", 0.1856, 0.3308, 0.6612], ["O", 0.9598, 0.9154, 0.7854], ["O", 0.5129, 0.0406, 0.8953], ["Si", 0.7271, 0.2548, 0.3867], ["P", 0.9912, 0.6085, 0.6292], ["O", 0.6799, 0.3333, 0.5478], ["O", 0.8158, 0.6985, 0.7161], ["O", 0.0382, 0.3049, 0.3737], ["Si", 0.1864, 0.8628, 0.3597], ["O", 0.9978, 0.573, 0.4331], ["O", 0.9536, 0.8154, 0.8678], ["O", 0.8852, 0.3819, 0.2645], ["O", 0.3551, 0.2817, 0.7948], ["Si", 0.4657, 0.3672, 0.754], ["O", 0.1264, 0.8259, 0.5121], ["O", 0.5173, 0.4957, 0.316], ["Si", 0.651, 0.3404, 0.6821], ["P", 0.4061, 0.3344, 0.4429], ["O", 0.5405, 0.6002, 0.6285], ["O", 0.7715, 0.377, 0.3482], ["Si", 0.9168, 0.161, 0.3547], ["O", 0.2833, 0.7927, 0.8776], ["O", 0.9115, 0.6063, 0.2979], ["Si", 0.4866, 0.6939, 0.6512], ["O", 0.7695, 0.4528, 0.7161], ["O", 0.0393, 0.8045, 0.2313], ["Si", 0.046, 0.4526, 0.2516], ["Si", 0.7466, 0.9165, 0.6738], ["O", 0.8543, 0.0145, 0.2156], ["Si", 0.2753, 0.4478, 0.7001], ["O", 0.5308, 0.2628, 0.7309], ["Si", 0.0375, 0.0067, 0.3416], ["Si", 0.4287, 0.1543, 0.37], ["O", 0.4595, 0.013, 0.7533], ["O", 0.2773, 0.142, 0.6636], ["O", 0.7093, 0.1969, 0.7623], ["Si", 0.5239, 0.4634, 0.6061], ["O", 0.8908, 0.4641, 0.6096], ["O", 0.5089, 0.669, 0.3711], ["Si", 0.8082, 0.4454, 0.2947], ["O", 0.3281, 0.0, 0.358], ["O", 0.1674, 0.7807, 0.3098], ["O", 0.1372, 0.4634, 0.2985], ["O", 0.1941, 0.7828, 0.4073], ["Si", 0.939, 0.0373, 0.766], ["O", 0.4701, 0.7804, 0.6065], ["Si", 0.0523, 0.7025, 0.2686], ["P", 0.4217, 0.8872, 0.6089], ["O", 0.3013, 0.4343, 0.3577], ["P", 0.1765, 0.8206, 0.5599], ["Si", 0.6419, 0.4275, 0.5142], ["O", 0.6063, 0.4983, 0.7685], ["O", 0.7395, 0.0355, 0.6466], ["O", 0.1575, 0.0778, 0.8401], ["O", 0.8036, 0.2193, 0.582], ["O", 0.0725, 0.3735, 0.2089], ["O", 0.1015, 0.1763, 0.2406], ["O", 0.5472, 0.0251, 0.5923], ["O", 0.7546, 0.5678, 0.8899], ["Si", 0.195, 0.2165, 0.8085], ["O", 0.9612, 0.3514, 0.7967], ["Si", 0.8772, 0.465, 0.4666], ["O", 0.0937, 0.1633, 0.7612], ["Si", 0.1534, 0.7072, 0.8421], ["O", 0.7787, 0.1516, 0.3723], ["O", 0.8075, 0.841, 0.6413], ["O", 0.1901, 0.446, 0.7463], ["P", 0.956, 0.0756, 0.2544], ["P", 0.1575, 0.6437, 0.4298], ["O", 0.1734, 0.5876, 0.817], ["O", 0.7765, 0.5216, 0.4825], ["O", 0.1441, 0.8326, 0.8139], ["O", 0.8497, 0.6074, 0.8007], ["Si", 0.8297, 0.3625, 0.5622], ["O", 0.3278, 0.8508, 0.5619], ["O", 0.9298, 0.4285, 0.5168], ["Si", 0.5176, 0.372, 0.2856], ["O", 0.0619, 0.8923, 0.3651], ["O", 0.9017, 0.6782, 0.6267], ["O", 0.9414, 0.0418, 0.3747], ["O", 0.1102, 0.1106, 0.6067], ["O", 0.8512, 0.9884, 0.7177], ["P", 0.4584, 0.5271, 0.3627], ["O", 0.1735, 0.339, 0.8309], ["O", 0.368, 0.3472, 0.5997], ["O", 0.3454, 0.5973, 0.6777], ["O", 0.0424, 0.9055, 0.6768], ["Si", 0.1253, 0.4336, 0.7993], ["Si", 0.8922, 0.7794, 0.6667], ["O", 0.5663, 0.1699, 0.3917], ["P", 0.5548, 0.1499, 0.7672], ["Si", 0.8245, 0.2102, 0.8045], ["O", 0.5925, 0.4053, 0.6452], ["O", 0.8567, 0.0882, 0.8012], ["H", 0.0048, 0.8593, 0.2454], ["H", 0.3324, 0.2966, 0.2381], ["H", 0.0914, 0.3007, 0.2194], ["H", 0.18, 0.1752, 0.2974], ["H", 0.43, 0.9665, 0.8821], ["H", 0.6729, 0.3966, 0.8973], ["H", 0.3052, 0.742, 0.9003], ["H", 0.7518, 0.5971, 0.923]]}, "structure_after_r2scan": {"lattice_angstrom": [[11.46, 0.0, 0.0], [-5.73, 9.924, 0.0], [0.0, 0.0, 27.337]], "sites_fractional": [["Mo", 0.1279, 0.6993, 0.0604], ["Se", 0.7942, 0.3645, 0.0007], ["Se", 0.7962, 0.3661, 0.1224], ["Mo", 0.2936, 0.0316, 0.0623], ["Se", 0.9604, 0.6992, 0.0002], ["Se", 0.9614, 0.6978, 0.1218], ["Mo", 0.1273, 0.1986, 0.0616], ["Se", 0.7949, 0.866, 0.0005], ["Se", 0.7935, 0.8644, 0.1224], ["Mo", 0.2948, 0.5322, 0.0608], ["Se", 0.9612, 0.198, 0.0004], ["Se", 0.9609, 0.1994, 0.1221], ["Mo", 0.4615, 0.8657, 0.0616], ["Se", 0.1287, 0.5325, 0.9995], ["Se", 0.1284, 0.534, 0.1207], ["Mo", 0.4605, 0.3645, 0.0616], ["Se", 0.1278, 0.0318, 0.001], ["Se", 0.1263, 0.0316, 0.1229], ["Mo", 0.628, 0.6993, 0.0611], ["Se", 0.2942, 0.3643, 0.0005], ["Se", 0.2945, 0.3658, 0.1221], ["Mo", 0.7951, 0.0321, 0.0616], ["Se", 0.4613, 0.6999, 0.0003], ["Se", 0.4611, 0.6983, 0.122], ["Mo", 0.6277, 0.1988, 0.0619], ["Se", 0.296, 0.8677, 0.0009], ["Se", 0.2934, 0.8637, 0.1225], ["Mo", 0.795, 0.5318, 0.0612], ["Se", 0.4591, 0.1964, 0.0019], ["Se", 0.461, 0.1987, 0.1229], ["Mo", 0.9604, 0.865, 0.0615], ["Se", 0.6278, 0.532, 0.0009], ["Se", 0.6283, 0.5323, 0.1221], ["Mo", 0.9618, 0.3655, 0.0608], ["Se", 0.6288, 0.0329, 0.0012], ["Se", 0.6282, 0.0319, 0.1226], ["Si", 0.0611, 0.9023, 0.8263], ["O", 0.8003, 0.3239, 0.4388], ["Si", 0.8853, 0.6407, 0.8576], ["O", 0.671, 0.2173, 0.6574], ["Si", 0.7662, 0.5601, 0.7492], ["O", 0.4753, 0.2395, 0.3237], ["Si", 0.6018, 0.1684, 0.8682], ["Si", 0.2416, 0.2381, 0.6289], ["O", 0.4345, 0.3273, 0.2382], ["O", 0.1079, 0.6098, 0.2384], ["O", 0.2336, 0.6421, 0.4826], ["O", 0.0536, 0.612, 0.6783], ["Si", 0.1511, 0.004, 0.6352], ["O", 0.1071, 0.6725, 0.5875], ["O", 0.3802, 0.1875, 0.4166], ["O", 0.5968, 0.7918, 0.6875], ["O", 0.2126, 0.5684, 0.3938], ["O", 0.0035, 0.6061, 0.8691], ["O", 0.5068, 0.4358, 0.4032], ["Si", 0.1828, 0.4436, 0.3582], ["O", 0.6083, 0.5013, 0.5529], ["O", 0.9481, 0.1577, 0.2999], ["O", 0.7519, 0.1973, 0.853], ["O", 0.9994, 0.9705, 0.2937], ["O", 0.3145, 0.334, 0.467], ["O", 0.6026, 0.2796, 0.9026], ["O", 0.5374, 0.1838, 0.8138], ["O", 0.3636, 0.8905, 0.6524], ["O", 0.6788, 0.4023, 0.2674], ["Si", 0.6939, 0.1202, 0.6191], ["O", 0.2056, 0.1449, 0.3435], ["O", 0.5374, 0.3353, 0.4777], ["O", 0.3957, 0.404, 0.7114], ["O", 0.1788, 0.9168, 0.5957], ["O", 0.1883, 0.3252, 0.6585], ["O", 0.9595, 0.9041, 0.7844], ["O", 0.5166, 0.0175, 0.8865], ["Si", 0.7444, 0.2521, 0.3862], ["P", 0.9987, 0.6044, 0.6297], ["O", 0.6937, 0.3345, 0.5494], ["O", 0.8174, 0.6903, 0.7139], ["O", 0.0621, 0.3059, 0.3801], ["Si", 0.2016, 0.8553, 0.3643], ["O", 0.0166, 0.5663, 0.4334], ["O", 0.9511, 0.803, 0.8668], ["O", 0.9022, 0.3788, 0.2622], ["O", 0.3548, 0.2715, 0.792], ["Si", 0.4659, 0.3576, 0.7516], ["O", 0.1202, 0.8098, 0.5116], ["O", 0.538, 0.4913, 0.3156], ["Si", 0.6531, 0.3351, 0.6803], ["P", 0.4212, 0.323, 0.4428], ["O", 0.539, 0.5937, 0.6256], ["O", 0.7896, 0.3716, 0.3468], ["Si", 0.9419, 0.1628, 0.3595], ["O", 0.2748, 0.7767, 0.8799], ["O", 0.917, 0.5993, 0.2958], ["Si", 0.4857, 0.6867, 0.6492], ["O", 0.7724, 0.4456, 0.7145], ["O", 0.0644, 0.8122, 0.2362], ["Si", 0.0659, 0.4563, 0.2538], ["Si", 0.7479, 0.9076, 0.6724], ["O", 0.9111, 0.032, 0.2187], ["Si", 0.2763, 0.4402, 0.6984], ["O", 0.5322, 0.256, 0.7277], ["Si", 0.0617, 0.0082, 0.3498], ["Si", 0.4442, 0.145, 0.3704], ["O", 0.4661, 0.005, 0.7447], ["O", 0.2789, 0.1358, 0.6614], ["O", 0.7128, 0.1882, 0.7594], ["Si", 0.5276, 0.4585, 0.6038], ["O", 0.9042, 0.4587, 0.6103], ["O", 0.5305, 0.6595, 0.3746], ["Si", 0.8208, 0.4374, 0.2924], ["O", 0.3442, 0.9904, 0.358], ["O", 0.1694, 0.7635, 0.3167], ["O", 0.1423, 0.4699, 0.3055], ["O", 0.2176, 0.7803, 0.4123], ["Si", 0.9398, 0.0263, 0.765], ["O", 0.4694, 0.7749, 0.6049], ["Si", 0.0642, 0.6998, 0.2711], ["P", 0.425, 0.8846, 0.6066], ["O", 0.3197, 0.433, 0.3543], ["P", 0.1784, 0.8133, 0.5587], ["Si", 0.658, 0.4281, 0.5144], ["O", 0.6064, 0.4895, 0.7656], ["O", 0.7404, 0.0281, 0.6464], ["O", 0.1568, 0.0665, 0.8381], ["O", 0.8128, 0.2135, 0.5818], ["O", 0.1114, 0.387, 0.2133], ["O", 0.1497, 0.1941, 0.2522], ["O", 0.5531, 0.0205, 0.5905], ["O", 0.7494, 0.5513, 0.8886], ["Si", 0.1949, 0.2051, 0.8069], ["O", 0.9622, 0.3413, 0.7942], ["Si", 0.8923, 0.4631, 0.4667], ["O", 0.0943, 0.1518, 0.7591], ["Si", 0.1498, 0.6935, 0.8427], ["O", 0.802, 0.1523, 0.3752], ["O", 0.8084, 0.8323, 0.6392], ["O", 0.1906, 0.4366, 0.7446], ["P", 0.0019, 0.0903, 0.2605], ["P", 0.1772, 0.6404, 0.4348], ["O", 0.1723, 0.5764, 0.8162], ["O", 0.7955, 0.5236, 0.4844], ["O", 0.1425, 0.8196, 0.8137], ["O", 0.8476, 0.599, 0.7997], ["Si", 0.8423, 0.3585, 0.5624], ["O", 0.3325, 0.8512, 0.5593], ["O", 0.9424, 0.4233, 0.5172], ["Si", 0.5289, 0.3619, 0.2852], ["O", 0.0821, 0.8907, 0.3732], ["O", 0.9062, 0.6706, 0.6251], ["O", 0.9599, 0.0403, 0.3809], ["O", 0.1127, 0.1054, 0.6043], ["O", 0.8519, 0.9763, 0.7165], ["P", 0.4765, 0.5191, 0.362], ["O", 0.1735, 0.3278, 0.8287], ["O", 0.3724, 0.3401, 0.5972], ["O", 0.3454, 0.59, 0.676], ["O", 0.0439, 0.8991, 0.6742], ["Si", 0.126, 0.4237, 0.798], ["Si", 0.8941, 0.7716, 0.6648], ["O", 0.5839, 0.1611, 0.3901], ["P", 0.5576, 0.1379, 0.7633], ["Si", 0.8255, 0.2008, 0.8028], ["O", 0.5966, 0.4031, 0.6438], ["O", 0.8577, 0.0786, 0.7994], ["H", 0.0303, 0.8675, 0.2499], ["H", 0.3366, 0.2806, 0.2406], ["H", 0.1365, 0.3202, 0.2241], ["H", 0.2138, 0.1829, 0.3106], ["H", 0.4215, 0.9518, 0.8837], ["H", 0.6603, 0.3764, 0.8978], ["H", 0.2869, 0.7293, 0.9069], ["H", 0.7362, 0.5793, 0.9209]]}, "definitions": "The barrier for holes is the channel's valence edge less the insulator's, and that for electrons is the insulator's conduction edge less the channel's. By our own rule, the glass's valence edge passes over one filled level for every 20 anions, which in oxides usually puts it 0.2 to 0.7 eV under the highest, and with nitrogen can put it further. Its conduction edge passes over up to as many empty levels that are spread over fewer than ten atoms.", "run_times": ["r²SCAN and HSE06 on the channel in our DFT code, 2 runs (3 to 12 atoms): 10 to 58 s each on 16 vCPUs (AMD EPYC).", "melt, quench and vibrations of the glass with PET-MAD, 6 runs (124 atoms): 1,257 to 6,115 s each on 4 vCPUs (AMD EPYC, Intel Xeon).", "r²SCAN relaxation of the glass in our DFT code, 6 runs (124 atoms): 129 to 330 s each on 16 vCPUs (AMD EPYC, Intel Xeon).", "levels of the glass in our DFT code, once with HSE06 and twice with dielectric-dependent PBE0, 6 runs (124 atoms): 301 to 378 s each on 16 vCPUs (AMD EPYC).", "melt and quench of the film with PET-MAD, 16 runs (136 atoms): 2,021 to 2,510 s each on 4 vCPUs (AMD EPYC).", "relaxation of the sheet on the film with PET-MAD and D3, 16 runs (172 atoms): 573 to 1,009 s each on 4 vCPUs (AMD EPYC).", "r²SCAN+rVV10 relaxation of the stack in our DFT code, 16 runs (172 atoms): 79 to 192 s each on 16 vCPUs (AMD EPYC, Intel Xeon)."]}